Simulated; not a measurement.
{"formula": "CuICl2", "space_group": "P-1", "property": "relaxed structure and formation energy", "method": {"name": "r²SCAN+rVV10", "program": "dft", "known_error": "On crystals of molecules or chains in our tests, it missed measured formation enthalpies by 0.07 eV per atom and volumes by 3% on average. Its competing phases and elements may have used any of our builds. Put on one zero, their energies agreed within 0.13 meV per atom in nine of ten, but about one magnetic run in fifty ended in another state."}, "notes": ["The values with spin–orbit coupling rest on a further run, with no atom moved and the spins started along c. All the others leave it out.", "The hull is built from a list of measured and predicted phases of these elements, in the same method. Most of those were relaxed by a learned potential and then loosely by DFT, which in a few left the potential's cell as it was.", "In our tests the cohesive energies of 22 transition metals missed by 0.4 eV per atom on average, and a compound carries its elements' errors in proportion.", "A label such as Cl1 counts that element's sites, in the structure's order.", "The formation energy is relative to fcc Cu, solid I₂ and Cl₂ molecules.", "Our list of phases has no other structure of this formula, so none was compared.", "Its two gaps alone don't show whether spin–orbit coupling has inverted the bands.", "Without a U, r²SCAN+rVV10 can turn an insulating oxide or halide with moments into a metal.", "r²SCAN+rVV10 can give a metal moments that are too large, or that the real one lacks, and can choose the wrong order."], "caution": "Some of these results are doubtful; see the notes after them.", "structure": {"cell": {"a": 3.989, "b": 5.717, "c": 10.394, "alpha": 79.68, "beta": 69.39, "gamma": 82.05}, "sites": [["Cu", "2i", 0.2453, 0.2494, 0.0014], ["I", "2i", 0.1033, 0.2512, 0.5013], ["Cl", "2i", 0.0321, 0.5308, 0.1433], ["Cl", "2i", 0.4538, 0.966, 0.86]], "relaxed_in": "r²SCAN+rVV10", "before_relaxation": {"source": "a calculated one from the Alexandria database", "space_group": "P-1", "cell": {"a": 4.568, "b": 5.708, "c": 10.987, "alpha": 83.77, "beta": 79.54, "gamma": 78.79}, "sites": [["Cu", "2i", 0.2498, 0.2498, 0], ["I", "2i", 0.0956, 0.2471, 0.502], ["Cl", "2i", 0.0615, 0.5444, 0.1307], ["Cl", "2i", 0.4402, 0.9565, 0.8687]]}}, "values": {"formation_energy_eV_per_atom": -0.569, "energy_above_hull_meV_per_atom": 34, "cohesive_energy_eV_per_atom": 2.62, "band_gap_eV": 0.0, "states_at_fermi_level_per_eV_per_atom": 0.018, "unenhanced_sommerfeld_coefficient_mJ_per_K2_per_mol_of_atoms": 0.04, "density_g_per_cm3": 3.99, "volume_Å3_per_atom": 27.19, "magnetic_order": "antiferromagnetic", "kind_of_order_is_decided_in_this_method": true, "net_moment_μB_per_formula_unit": 0.0, "formation_energy_with_spin_orbit_eV_per_atom": -0.572, "band_gap_with_spin_orbit_eV": 0.06, "dimensions_of_bonding": 1, "is_polar": false, "nearest_neighbours_Å": {"Cu–Cl": 2.25, "I–I": 2.85}, "neighbours": {"Cu": "6 Cl (4 at 2.25 to 2.28 and 2 at 2.98 to 3.07 Å)", "I": "2 I at 2.85 and 3.10 Å (148° apart)", "Cl1": "3 Cu (1 at 2.25, 1 at 2.28 and 1 at 3.07 Å, the nearest two 91° apart)", "Cl2": "3 Cu (1 at 2.26, 1 at 2.28 and 1 at 2.98 Å, the nearest two 92° apart)"}, "shortest_distances_of_other_pairs_Å": {"Cu–Cu": 3.24}, "lowest_mixture_of_other_formulas": [{"formula": "CuCl2", "space_group": "C2/m", "share_of_atoms": 0.75, "formation_energy_eV_per_atom": -0.804, "structure_is_from": "the Materials Project"}, {"formula": "I2", "share_of_atoms": 0.25}], "energy_above_that_mixture_meV_per_atom": 34}, "notes_on_the_results": {"notes": ["DFT reaches this structure both by itself and after a learned potential has taken the relaxation's first steps. No distortion of lower symmetry was looked for, except any that an order of spins or orbitals brings, so the crystal may be unstable against one.", "The states at the Fermi level are averaged over about 0.1 eV. The mesh of k-points doesn't resolve so few, so they and the Sommerfeld coefficient are only rough.", "Through its 6 Cl, Cu shares edges with 6 Cu. That count leaves out I.", "The strongest bonds, judged by their lengths, form chains, and the shortest contact between those is Cu–Cl at 2.98 Å.", "A non-collinear magnetic order, of which none was calculated, is likely to be lower.", "Any gap is under 0.05 eV, as the valence and conduction bands touch or nearly do. They are at most 0.01 eV apart."]}, "run_times": {"relaxation_and_ground_state": ["The learned potential PET-MAD, first guess at the structure, which DFT may not use (8 atoms): 12 s on 4 vCPUs (Intel Xeon).", "r²SCAN+rVV10 single point, 3 runs (8 atoms): from 16 s (120 k-points, light settings) to 27 s (40 k-points, spin-polarised) on 4 vCPUs (Intel Xeon), summing to 69 s.", "r²SCAN+rVV10 single point, 31 runs (spin-polarised): from 6 s (16 atoms, 70 k-points, light settings) to 41 s (32 atoms, 35 k-points, light settings) on 16 vCPUs, summing to 7.5 min.", "r²SCAN+rVV10 relaxation, 9 runs (spin-polarised): from 13 s (8 atoms, 40 k-points, 8 steps) to 3.9 min (8 atoms, 480 k-points, 11 steps) on 16 vCPUs, summing to 9.4 min.", "r²SCAN+rVV10 single point with band energies, 4 runs (16 atoms, 240 k-points, spin-polarised): from 63 s (bands at 21 k-points) to 1.7 min (bands at 60 k-points) on 16 vCPUs (Intel Xeon), summing to 6.0 min.", "r²SCAN+rVV10 single point with density of states (16 atoms, 48 k-points, 384-point k-mesh for the density of states, spin-polarised): 78 s on 16 vCPUs (Intel Xeon).", "r²SCAN+rVV10+SOC single point with density of states (16 atoms, 48 k-points, 384-point k-mesh for the density of states): 18 min on 16 vCPUs (Intel Xeon).", "r²SCAN+rVV10+SOC single point with band energies, 2 runs (16 atoms, 48 k-points): 1.9 min (bands at 15 k-points) and 5.7 min (with a search for the band edges over many further k-points) on 16 vCPUs (Intel Xeon).", "Together these used 13 vCPU-hours."]}}